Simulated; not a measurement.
{"formula": "Ca2Al(SO4)2ClF2·4H2O", "space_group": "I4/m", "property": "orbital make-up of the electronic states", "method": {"name": "r²SCAN, with Löwdin's projections of the states", "program": "our DFT code", "known_error": "In our tests on 61 crystals, our DFT code and VASP agreed within 0.05 eV on a centre and 1 point on a share nine times in ten, but another choice of orbitals often changes a share by 10 to 60% of itself, and typically moves a centre by 0.1 eV, or by 0.3 for an early metal's d and 0.7 for a metal's p."}, "notes": ["Our DFT code projects the states on free atoms' orbitals, made orthogonal by Löwdin's method, and our own script averages over energy, so counts and shares are approximate.", "A shell's centre is the mean energy of the middle 80% of its filled states, over all its element's atoms, and its marks are the means around their 10% and 90% points. Its count includes its share of the bonds, so a formally empty shell has one too.", "What a shell has below the lowest energy that is counted, as in the 2s bands of N, O and F, is left out, so its count can be short.", "Energies are from the valence-band top, and states are counted down to −12 eV. A shell may have gaps between its marks, so its centre is a mean and needn't be a level. Weight in a distant band can pull a mark far out, and the centre too.", "The shares of the highest filled and the lowest empty state are means over any states that are degenerate with them. Those within 0.3 eV can differ, since a flatter band nearby can outweigh that state.", "The empty d shell of Ca is projected on for the shares, and not for the counts.", "The d shell of Ca is wide enough to take in part of the neighbours' states, so its weight in the filled states can be too high.", "The remaining notes are on the crystal's structure and ground state.", "The gap in r²SCAN is typically 20 to 30% too narrow, by our tests."], "caution": "Some of these results are doubtful; see the notes after them.", "values": {"filled_shells": {"Al 3p": {"electrons_per_atom": 0.6, "centre_eV": -5.15, "lower_mark_eV": -6.0, "upper_mark_eV": -3.2}, "H 1s": {"electrons_per_atom": 0.4, "centre_eV": -7.22, "lower_mark_eV": -8.3, "upper_mark_eV": -4.4}, "S 3p": {"electrons_per_atom": 1.2, "centre_eV": -5.96, "lower_mark_eV": -6.5, "upper_mark_eV": -4.1}, "Cl 3p": {"electrons_per_atom": 5.8, "centre_eV": -0.36, "lower_mark_eV": -1.0, "upper_mark_eV": 0.0}, "O 2p": {"electrons_per_atom": 5.0, "centre_eV": -3.25, "lower_mark_eV": -7.2, "upper_mark_eV": -0.5}, "F 2p": {"electrons_per_atom": 5.7, "centre_eV": -3.36, "lower_mark_eV": -5.0, "upper_mark_eV": -2.5}}, "shares_within_0.3_eV_of_the_valence_band_top_percent": {"Cl 3p": 75, "O 2p": 22, "Ca 3d": 2, "the rest": 1}, "shares_within_0.3_eV_of_the_conduction_band_bottom_percent": {"H 1s": 20, "O 2p": 3, "the rest": 76}, "shares_of_the_highest_filled_state_percent": {"Cl 3p": 80, "O 2p": 17, "Ca 3d": 1, "the rest": 1}, "shares_of_the_lowest_empty_state_percent": {"H 1s": 20, "O 2p": 2, "the rest": 78}}, "structure": {"cell": {"a": 6.842, "c": 13.266}, "sites": [["Ca", "4e", 0, 0, 0.2997], ["Al", "2a", 0, 0, 0], ["H", "16i", 0.1062, 0.3371, 0.0601], ["S", "4d", 0, 0.5, 0.25], ["Cl", "2b", 0, 0, 0.5], ["O", "8h", 0.0502, 0.2759, 0], ["O", "16i", 0.067, 0.6631, 0.3148], ["F", "4e", 0, 0, 0.1323]], "relaxed_in": "r²SCAN", "starting_structure": "a measured one from the Crystallography Open Database"}, "ground_state": {"method": "r²SCAN", "program": "our DFT code", "energy_above_hull_meV_per_atom": 2, "magnetic_order": "none"}, "notes_on_the_results": {"notes": ["The rest of the states lies in shells that aren't named, such as most elements' outer s, or in no orbital, as between the atoms. At the conduction-band bottom it is so large that the named shells are a poor description. Most metals' empty p shells aren't projected on, so their neighbours' counts and shares take in part of that weight."]}, "run_times": {"this_property": ["Our DFT code, r²SCAN single point with density of states, 2 runs (28 atoms, 4×4×4 k-mesh, 9×9×9 k-mesh for the density of states): 23 to 27 s each on 16 vCPUs (AMD EPYC).", "Of these, the runs added for the analysis of the shells (methods run: r²SCAN) used 7.2 vCPU-minutes.", "Of these, the runs added for the analysis of the band edges (methods run: r²SCAN) used 6.1 vCPU-minutes.", "A calculation may also rest on runs that weren't added for it."]}}